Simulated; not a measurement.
{"formula": "AlN", "space_group": "P6_3mc", "property": "point defect", "of": {"defect": "Ru on Al's site"}, "method": {"name": "HSE06 supercell at one k-point, with the atoms relaxed from where r²SCAN left them after a search in PBEsol, and corrected for its size, with r²SCAN's changes of energy in a larger supercell of 156 atoms", "program": "VASP 6.6.1, with our DFT code for the band gap and the permittivities, and pydefect 0.10.1 for the correction", "known_error": "Twelve levels of V to Ni in five semiconductors, none an oxide or halide, lay 0.2 eV too near the valence band on average and up to 0.75; those tests had no larger supercell, no relaxation in the hybrid and no 4d or 5d guest. This method failed a later check on impurities of many sorts, though it would have passed without the cases in Ge. It missed 11 of 52 measured levels, and we allowed at most a fifth. With each missed one put at a band edge, it was off by 17% of the gap on average, and a guess of mid-gap by 24%. That leaves out 54 more, which it hadn't settled or hadn't been run for. Of the 33 in hosts other than Ge it missed 2, and was off by 9%, against that guess's 24%."}, "notes": ["Charges from +3 to −3 were calculated, in a supercell of 64 atoms whose images lie 9.6 Å apart. There, at one mean-value k-point, away from Γ, VASP relaxed 31 defect structures with PBEsol, and then, with r²SCAN, the best at each charge that the defect held. A relaxation stops, often at its first step in the second functional, once it is predicted to gain under 4 meV more in the first or 8 meV in the second, and that gain is counted. One that runs out of steps may have up to 50 meV left. The size correction (after Kumagai and Oba) uses a static permittivity of 7.7 to 9.1 by axis.", "Where Ru has a partly filled d or f shell, its levels are less sure, since its starting structures and spins come from semilocal functionals, and a hybrid too can misplace such a shell.", "Each charge's spin was chosen at a k-point that splits degenerate levels, and in PBEsol unless another came close there, so a higher one may be the true one. Only the nearest neighbours are listed, so longer bonds may be left out.", "The remaining notes are on the crystal's structure and ground state.", "The gap in r²SCAN is typically 20 to 30% too narrow, by our tests."], "caution": "Some of these results are doubtful; see the notes after them.", "structure": {"cell": {"a": 3.107, "c": 4.979}, "sites": [["Al", "2b", "1/3", "2/3", 0], ["N", "2b", "1/3", "2/3", 0.3816]], "relaxed_in": "r²SCAN", "starting_structure": "a measured one from the Crystallography Open Database"}, "values": {"host_band_gap_eV": 5.6, "stable_charges": [2, 1, 0, -1, -2], "transition_levels": [{"charges": "+2/+1", "above_valence_band_eV": 0.77, "below_conduction_band_eV": 4.83}, {"charges": "+1/0", "above_valence_band_eV": 2.74, "below_conduction_band_eV": 2.86}, {"charges": "0/-1", "above_valence_band_eV": 3.44, "below_conduction_band_eV": 2.16}, {"charges": "-1/-2", "above_valence_band_eV": 4.33, "below_conduction_band_eV": 1.27}], "capture_of_a_carrier": {"charge_before": 1, "captures": "electron", "zero_phonon_line_eV": 2.86, "relaxation_energy_eV": 0.76, "mean_phonon_energy_meV": 90, "huang_rhys_factor": 8.5, "classical_barrier_to_nonradiative_capture_eV": 1.43, "emission_peak_if_radiative_eV": 2.09, "emission_width_at_300_K_eV": 0.64}}, "ground_state": {"method": "r²SCAN", "program": "our DFT code", "energy_above_hull_meV_per_atom": 0, "magnetic_order": "none"}, "notes_on_the_results": {"notes": ["VASP then relaxed the perfect cell and seven of the defect's structures in HSE06, on the same lattice. The perfect cell's atoms hardly moved. The valence-band top is the perfect cell's highest level, moved by r²SCAN's step from its k-point to the true top, and the gap of 5.6 eV is HSE06's by our DFT code.", "With r²SCAN, VASP also relaxed the states that are stable or nearly so in a larger supercell, of 156 atoms whose images lie 12.3 Å apart, and corrected them likewise. That changed their energies by −0.14 eV at +3, −0.05 eV at +2, 0.00 eV at +1, +0.02 eV at 0, −0.02 eV at −1, −0.01 eV at −2 and +0.10 eV at −3. HSE06 wasn't run in that cell, and its energies at those charges are given the same changes. A still larger cell might move a level by up to as much again, either way.", "As the Fermi level rises through the gap, the defect's charge goes from +2 to +1, then 0, then −1, then −2. (+2/+1) lies 0.77 eV above the valence-band top and 4.83 eV below the conduction-band bottom. (+1/0) lies 2.74 eV above the valence-band top and 2.86 eV below the conduction-band bottom. (0/−1) lies 3.44 eV above the valence-band top and 2.16 eV below the conduction-band bottom. (−1/−2) lies 4.33 eV above the valence-band top and 1.27 eV below the conduction-band bottom.", "Counting from the valence-band top, the study from r²SCAN's energies, in the same gap, has (+3/+2) at 0.32 eV; (+2/+1) at 1.10 eV; (+1/0) at 2.96 eV; (0/−1) at 3.68 eV; (−1/−2) at 4.43 eV; (−2/−3) at 5.56 eV.", "At a charge of −1, with two unpaired electrons and 86% of the atoms' spin on one Ru, it has 4 N at 2.10 to 2.13 Å, where Al had 4 N at 1.89 Å. At a charge of −2, with three unpaired electrons and 89% of the atoms' spin on one Ru, it has 4 N at 2.15 to 2.20 Å, where Al had 4 N at 1.89 Å. At a charge of 0, with one unpaired electron and 84% of the atoms' spin on one Ru, it has 4 N at 2.02 to 2.10 Å, where Al had 4 N at 1.89 Å. At a charge of +1, it has 4 N at 1.94 to 2.03 Å, where Al had 4 N at 1.89 Å. At a charge of +2, with one unpaired electron and 76% of the atoms' spin on one Ru, it has 4 N at 1.86 to 1.96 Å, where Al had 4 N at 1.89 Å.", "The defect's own relaxation in HSE06 gained 0.04 eV at +3, 0.04 eV at +2, 0.03 eV at +1, 0.02 eV at 0, 0.01 eV at −1, 0.02 eV at −2 and 0.02 eV at −3.", "At a charge of +1 the defect can capture an electron from the conduction-band bottom, which frees 2.86 eV. The atoms then move, by 1.3 amu^½ Å in mass-weighted distance, and give 0.76 eV to phonons, so the emission peaks at 2.09 eV. Of that relaxation, 0.25 eV is the correction for the cell's size, mostly for the ions' polarisation beyond it. The motion and its forces are only those within the cell. By the forces that set off that motion, the phonons' mean energy is 90 meV, and so the Huang–Rhys factor is 8.5. That makes the band 0.62 eV wide at half its height in the cold, and 0.64 eV at 300 K. The two states' parabolas cross 1.4 eV up, which is the classical barrier to capture without light. Any error in HSE06's gap passes into these energies. Stiff modes rule the phonons' mean energy, so the Huang–Rhys factor is a lower bound. This isn't the light of a transition within Ru's own d or f shells, which wasn't calculated. In our one test, HSE06 put the emission of C in GaN 0.6 eV too low.", "HSE06 often makes so wide a gap too narrow, by a few tenths of an eV or, in the widest, by over 2 eV, so levels may lie further from one edge or both than is given, and one just inside the true gap may be missed.", "The functionals r²SCAN and HSE06 agree that this defect can turn positive (a donor level) or negative (an acceptor level), but not on its charges: in r²SCAN it is stable at a charge of +3, +2, +1, 0, −1, −2 and −3; in HSE06 at +2, +1, 0, −1 and −2. A level counts here however deep it is, and needn't dope the crystal. Of the levels that can be compared, (+2/+1) differs most: r²SCAN and HSE06 put it 20% and 14% of the way up their gaps, and differ by 6% of the gap. These results aren't independent: the hybrid starts from r²SCAN's structures and spins and tries no other charge, and r²SCAN takes HSE06's band edges. The defect wasn't calculated in DD-RSH-CAM.", "Across a series of dopants on Al's site in this crystal, r²SCAN, HSE06 and DD-RSH-CAM mostly agree on the trend of the levels that all three give as values. Among 11 dopants, 52 pairs of those levels have the same charges and lie at least 5% of the gap apart in some functional, and all three put 49 of these pairs in the same order. That leaves out any level that one of them doesn't settle, on which they may agree less. On whether a dopant can turn positive, negative, both or neither anywhere in the gap, they agree for 10 of the 13 whose stable charges all three give.", "The remaining notes are on the crystal's structure and ground state.", "Only estimates put some other structures of this formula higher, so one may still be lower. They rest partly on a stored DFT result in our DFT code's r²SCAN, and partly on structures that a learned potential relaxed, and DFT didn't."]}, "run_times": {"this_property": ["Our DFT code, r²SCAN single point (4 atoms, 320 k-points): 4 s on 4 vCPUs (AMD EPYC).", "Our DFT code, HSE06 single point (4 atoms, 144 k-points): 3 s on 16 vCPUs (AMD EPYC).", "Our DFT code, r²SCAN single point with band energies (4 atoms, 600 k-points, bands at 4 k-points): 4 s on 4 vCPUs (AMD EPYC).", "Our DFT code, r²SCAN DFPT Γ-point phonons, permittivity and Born charges with their ground state (4 atoms, 320 k-points, further k-points of its own for the field's response): 8 s on 4 vCPUs (Intel Xeon).", "pydefect, finite-size charge corrections, 48 runs: 2 to 4 s each on 4 vCPUs, summing to 1.9 min.", "Its runs, timed or not, include those on the perfect crystal, and the semilocal search for the defect's structures."]}}